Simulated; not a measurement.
{"step": "Ru(dmpd)2* → Ru(dmpd)* + dmpd*", "covered_by": "CO*, 10 in the cell, or 5.9 a nm²", "abbreviations": {"dmpd": "2,4-dimethylpentadienyl, C7H11"}, "face": "Ru(10-15)", "about": "Part of a network of reactions for the thermal atomic layer deposition of Ru on itself. The slab was cut from the crystal at rev-vdW-DF2's lattice (a = 2.711, c = 4.276 Å), and is 7.2 Å thick, with its lowest 50% of atoms held. It has narrow (0001) terraces, between steps of both close-packed sorts. In rev-vdW-DF2's tests of this slab with Cl, CO and an adatom, a finer k-mesh than the energies' moved an energy of adsorption by up to 0.01 eV (0.6%), a wider cell (where the site was the same) by 0.01 eV (0.6%), and more held layers by 0.13 eV (7.0%), where the percentages are of those energies' mean size.", "method": "Plane-wave PAW DFT in our DFT code. rev-vdW-DF2 made the structures and vibrations, from starts that learned potentials proposed, and r²SCAN+rVV10, optB88-vdW and RPBE are single points on those structures. optB88-vdW is close kin to rev-vdW-DF2, so their agreement shows little. RPBE has no dispersion, so it binds large fragments too weakly, to the slab and to each other. A star marks what is adsorbed. Energies are electronic, with no zero-point energy unless they say so. PET-MAD ran with D3 dispersion. The slab is Ru100, with its lowest 50 atoms held, in a cell of 1.69 nm² by 25 Å, with a dipole correction. Its k-mesh is 2×2 shifted for structures and 2×2 shifted for energies, which are extrapolated from a Gaussian smearing of 0.2 eV. Each energy had a search for lower electronic states. rev-vdW-DF2's also tested for a magnet, and the other methods have spin only where it found one. In a bond or a structure the slab's atoms are marked (s) and the layer's (l), and z is from the slab's highest atom under the layer alone. Atoms count as bonded within 1.22 times the sum of their covalent radii plus 0.1 Å, and hollows of different stacking aren't told apart. Wavenumbers are with the slab held still, so by the reduced mass the stretch of a bond to one of its atoms is too low, by up to about half where that atom is much the lighter. The layer is held still too, so the stretch of a heavy atom's bond to one of its light atoms can be several times too low. The layer's copies are spectators, and whatever the equation names is added to them. Every structure has that same count, which stay whole on the slab but are arranged anew, and its energy is taken against the layer alone, as its own search arranged it, which needn't be the lowest way. What is added can squeeze the spectators into the rest of a small cell, which can cost more than on a wide face at this coverage. Only a metal atom that is added, bare or in a complex, may bond to spectators, and not if one of its ligands is their like. Any other bond to one counts as another species, and so as another step. Whether such a layer would form, or last at a process's temperature, isn't tested here. Each reactant and product is at its lowest found, in a cell of its own with the whole layer. But Ru(dmpd)2* was sought by landing the free molecule, so a lower form may lie behind a barrier. A path may pass through such a form, and the values still count from the given one.", "the_layer_alone_in_rev-vdW-DF2": {"copies_by_their_bonds": {"C to 2 Ru": 10}}, "search": "The learned potential PET-MAD began 32 scans, tried tops in 128 further arrangements of the spectators, and refined the lowest. DFT tried 3 of its lowest paths, and a lower one may exist. Moves between sites, of the spectators too, are taken to be faster than the step.", "known_errors": ["Against 15 barriers of small molecules on Ru, Rh, Ir and NiAl, derived from measurements (three are those of functionals that match molecular beams, one of them RPBE), the mean absolute error was 0.41 eV (46% of the mean size) in rev-vdW-DF2, 0.50 (55%) in r²SCAN+rVV10, 0.35 (39%) in optB88-vdW and 0.16 (18%) in RPBE. On average rev-vdW-DF2 put the 7 from the gas 0.56 eV (77%) too low, the 5 splittings on the surface 0.29 eV (31%) too low and the 3 recombinations 0.28 eV (22%) too high. In rev-vdW-DF2, 29 differences between them of over 0.2 eV (0.87 on average) were 58% off, and 86% had the right sign. So rev-vdW-DF2 missed our pass mark (0.2 eV and 25%, with differences under 50% off and 85% right in sign). RPBE met it. Trends between faces are barely tested. No measured case had a halogen, a precursor or a large ligand, or was on Mo or a silicide.", "In all 26 whole reactions that were checked against tabulated enthalpies (of metal halides, carbonyls and RuO₄), all four methods put the way from the gaseous precursor to the film too far uphill, by a mean 1.6 to 1.9 eV a molecule (47% to 57% of the mean size). Their spread doesn't show this error, and how it's shared among the steps is unknown.", "That check is of clean faces. Among spectators only two values were checked, water's binding among O on Ru and CO's barrier to burning among O on Rh (with 0.44 of a layer, against the measured 0.5), and the mean absolute error was 0.18 eV (20% of the mean size) in rev-vdW-DF2, 0.33 (37%) in r²SCAN+rVV10, 0.18 (21%) in optB88-vdW and 0.27 (30%) in RPBE. These are too few for a pass.", "A lower arrangement may exist. A fragment that is no step's reactant has seldom had such a start.", "Of 161 random states and tops on covered faces, a search twice as long from another seed found one lower by over 0.1 eV for 29 (18%), by 1.12 eV at most, and only a higher one for 25. It found one for 1 of the 2 that had none.", "In 14 random cases with no spin in the narrower cells, VASP's r²SCAN+rVV10 gave the saddles' heights over their two ends within 0.008 eV of this program's on average (1.0% of their mean size), and 0.04 eV at worst."], "outcome": "The top is a saddle that was converged on DFT's forces, with a negative curvature along its mode. DFT relaxations from its two sides gave the structures before and after it. Those could stop at 0.05 eV/Å, so either may be a shelf and no true minimum. It's the highest point of a path of several stages, not all of which DFT followed.", "top_above_the_reactants_eV": {"covered": {"rev-vdW-DF2": 0.17, "r²SCAN+rVV10": 0.07, "optB88-vdW": 0.01, "RPBE": -0.07, "range": "0.24 eV, of values near zero (0.16 eV without RPBE)"}, "clean": {"rev-vdW-DF2": 0.26, "r²SCAN+rVV10": 0.33, "optB88-vdW": 0.22, "RPBE": 0.17}}, "top_above_the_free_molecule_eV": {"covered": {"rev-vdW-DF2": -3.37, "r²SCAN+rVV10": -4.08, "optB88-vdW": -3.33, "RPBE": 1.32, "range": "5.40 eV, 179% of their mean size (0.75 eV without RPBE)", "signs": "differ, but only by RPBE's"}, "clean": {"rev-vdW-DF2": -4.5, "r²SCAN+rVV10": -5.12, "optB88-vdW": -4.28, "RPBE": -1.14}}, "rates": {"about": "By transition-state theory, at kT/h over the highest in free energy of the top and the two sides, with no tunnelling, diffusion or count of equivalent paths. Where two fragments meet, a constant is per site, and is to be multiplied by both coverages. The adsorbate's atoms vibrate harmonically on a rigid slab, with imaginary modes and those under 50 cm⁻¹ raised to that, which understates the entropy of what is loosely bound. They leave out the layer's own vibrations and the entropy of its arrangements. The products apart have no energy here, so no rise to them is counted.", "°C": [200, 300, 400], "forward": {"rev-vdW-DF2_zero_point_change_to_the_top_eV": 0.03, "rev-vdW-DF2_prefactor_over_the_top_at_300_°C_per_s": "1.1e+13", "log10_rate_constant_per_s": {"rev-vdW-DF2": [10.9, 11.3, 11.6], "r²SCAN+rVV10": [12.0, 12.2, 12.3], "optB88-vdW": [12.6, 12.7, 12.7], "RPBE": [13.0, 13.1, 13.1], "range": [2.1, 1.8, 1.5], "range_without_RPBE": [1.7, 1.4, 1.1]}}, "from_the_gas": {"about": "Of an ideal gas that is trapped at every collision, and then either leaves or takes this step, on 15 sites a nm². It assumes a free way to where the path begins, which may be a ready hole in the layer, so the real chance may be orders of magnitude lower.", "collisions_per_site_and_s_at_10_Pa": [4700.0, 4300.0, 4000.0], "log10_chance_per_collision_if_the_way_in_is_free": {"rev-vdW-DF2": [0.0, 0.0, 0.0], "r²SCAN+rVV10": [0.0, 0.0, 0.0], "optB88-vdW": [0.0, 0.0, 0.0], "RPBE": [-19.3, -16.9, -15.1], "range": [19.3, 16.9, 15.1], "range_without_RPBE": [0.0, 0.0, 0.0]}}}, "in_rev-vdW-DF2": {"apart": {"Ru(dmpd)2*": "Ru to 5 Ru; C to 1 Ru (×4); C to 3 Ru; H to 1 Ru; C to 2 Ru"}, "along_the_path": {"before": {"eV_against_the_top_on_the_structures_mesh": -0.01, "parting_Ru1–C2_Å": 2.47, "bonded": "Ru to 5 Ru; C to 1 Ru (×5); H to 1 Ru (×3); C to 2 Ru"}, "top": {"eV_against_the_top_on_the_structures_mesh": 0.0, "parting_Ru1–C2_Å": 2.69, "bonded": "Ru to 5 Ru; C to 1 Ru (×5); H to 1 Ru (×3); C to 2 Ru"}, "after": {"eV_against_the_top_on_the_structures_mesh": -0.81, "parting_Ru1–C2_Å": 3.93, "bonded": "Ru to 5 Ru; C to 1 Ru (×4); H to 1 Ru (×2); C to 2 Ru"}}, "at_the_top": {"bonds_to_the_slab_Å": {"Ru1–Ru(s)": [2.55, 2.62, 2.71, 2.79, 2.99], "C10–Ru(s)": [2.22], "C12–Ru(s)": [2.39], "C13–Ru(s)": [2.19], "H18–Ru(s)": [1.99], "C20–Ru(s)": [2.51], "H21–Ru(s)": [2.01], "C30–Ru(s)": [2.19], "C31–Ru(s)": [2.19, 2.31], "H32–Ru(s)": [2.0]}, "own_bonds_Å": {"C2–C5": 1.35, "C5–C6": 1.5, "C5–C10": 1.49, "C10–C12": 1.43, "C12–C13": 1.46, "C12–C16": 1.5, "C16–H18": 1.14, "Ru1–C20": 2.13, "C20–H21": 1.14, "Ru1–C23": 2.13, "C20–C23": 1.44, "C23–C24": 1.5, "Ru1–C28": 2.23, "C23–C28": 1.43, "C28–C30": 1.5, "C30–C31": 1.45, "C31–H32": 1.14, "C30–C34": 1.52}, "bader_charge_e": -0.05, "bader_charges_e": {"Ru1": 0.32, "C2": -0.11, "C5": 0.01, "C6": 0.02, "C10": -0.14, "C12": -0.06, "C13": -0.22, "C16": -0.06, "C20": -0.21, "C23": -0.07, "C24": 0.03, "C28": -0.11, "C30": -0.07, "C31": -0.24, "C34": 0.03}, "work_function_eV": {"the_layer_alone": 6.59, "with_it": 5.01}, "wavenumbers_cm-1": "33i 62 86 90 105 112 133 141 149 158 174 181 193 201 208 214 217 230 231 277 286 288 343 350 364 366 403 407 422 428 438 464 480 528 531 559 569 589 710 712 741 774 821 848 852 872 877 900 925 945 948 961 968 981 983 989 1000 1001 1018 1026 1036 1053 1063 1174 1195 1214 1216 1244 1284 1285 1324 1335 1345 1354 1355 1358 1360 1372 1386 1403 1404 1417 1423 1425 1430 1435 1439 1470 1605 2396 2441 2521 2785 2853 2902 2926 2927 2929 2975 2976 2978 2985 2988 3027 3029 3037 3040 3050 3079 3082 3099", "to_the_nearest_spectators_Å": ["H14–O(l) 2.23", "H33–O(l) 2.28", "H15–C(l) 2.42"], "structure_Å": "Ru1 0.00 0.00 0.82; C2 1.56 -1.53 2.40; H3 1.41 -1.67 1.30; H4 1.19 -2.35 3.02; C5 2.31 -0.54 2.91; C6 2.72 -0.50 4.35; H7 2.47 0.47 4.81; H8 3.82 -0.60 4.41; H9 2.27 -1.31 4.93; C10 2.71 0.65 2.11; H11 2.23 1.56 2.48; C12 4.03 0.90 1.62; C13 4.97 -0.16 1.31; H14 6.03 0.02 1.53; H15 4.68 -1.13 1.78; C16 4.50 2.33 1.64; H17 3.75 3.03 2.02; H18 4.96 2.74 0.67; H19 5.40 2.40 2.28; C20 -1.44 1.44 1.45; H21 -2.48 1.33 0.99; H22 -1.18 2.49 1.56; C23 -1.14 0.55 2.53; C24 -0.51 1.06 3.80; H25 -1.32 1.44 4.45; H26 0.17 1.90 3.62; H27 0.01 0.26 4.34; C28 -1.46 -0.83 2.29; H29 -0.94 -1.53 2.96; C30 -2.83 -1.30 1.95; C31 -3.00 -2.70 1.60; H32 -2.01 -3.27 1.71; H33 -3.85 -3.25 2.01; C34 -3.90 -0.69 2.85; H35 -3.94 0.41 2.74; H36 -3.64 -0.90 3.91; H37 -4.89 -1.10 2.65; Ru(s) 0.52 0.66 -1.75; Ru(s) -2.04 0.79 -0.90; Ru(s) -0.77 -1.60 -1.01; Ru(s) 1.19 2.59 -0.10; Ru(s) 2.45 0.28 -0.06; Ru(s) 5.02 0.01 -0.87; Ru(s) 3.75 2.44 -0.88; Ru(s) -3.38 -1.45 -0.16; Ru(s) -2.09 -3.83 -0.20; O(l) 7.66 1.41 2.17; O(l) -5.82 -4.39 2.13; C(l) 4.44 -3.53 1.50"}}, "notes": ["Ru(dmpd)2* is bound differently on the clean face (Ru to 5 Ru; C to 1 Ru (×6); H to 1 Ru (×2); C to 2 Ru), so the two faces' values are of unlike states.", "On the clean face, the reactants are still whole on both sides of the saddle, so it only changes how they're bound. ", "Where a top lies below the reactants or the products, the barrier is only the rise to the higher of those.", "In RPBE the reactant lies above the free molecule at this structure, so barriers and rates from that state mean little there."], "doubts": ["The barrier to getting through the layer from the gas has no estimate here, and may be what limits this step.", "Some of these results are doubtful; see the notes after them."], "notes_on_the_results": {"doubts": ["In rev-vdW-DF2 1 of 4 starts of Ru(dmpd)2* on the clean face didn't stay as they were. The lowest of those became Ru(CH3C(CH)CHC(CH2)CH3)(dmpd)* + H*, 0.27 eV below the given state, which may be short-lived."]}, "run_times": ["a search for a fragment's layers with the learned potential PET-MAD (170 atoms): 7,143 s on 16 vCPUs (AMD EPYC).", "anneals by molecular dynamics, and relaxations with a learned potential, and not DFT (120 atoms): 60 s on one shared H100.", "relaxations with a learned potential, and not DFT (120 atoms): 2 s on one shared H100.", "rev-vdW-DF2 relaxation of a slab in our DFT code, 4 runs (120 atoms): 551 to 918 s each on 16 vCPUs (AMD EPYC, Intel Xeon).", "rev-vdW-DF2 single point on a slab in our DFT code, with a search for lower electronic states, 3 runs (120 to 157 atoms): 83 to 1,564 s each on 16 vCPUs (Intel Xeon).", "a search for a fragment's poses with the learned potential PET-MAD (137 atoms): 2,494 s on 16 vCPUs (Intel Xeon).", "a search for a step's saddles with the learned potential PET-MAD, 2 runs (137 to 157 atoms): 3,278 to 6,913 s each on 16 vCPUs (Intel Xeon).", "a search for a fragment's poses among spectators with the learned potential PET-MAD (157 atoms): 2,190 s on 16 vCPUs (Intel Xeon).", "rev-vdW-DF2 search for a saddle and its ends in our DFT code, with the learned potential PET-MAD choosing the steps (157 atoms): 5,096 s on 16 vCPUs (Intel Xeon).", "r²SCAN+rVV10 single point on a slab in our DFT code, with a search for lower electronic states, 2 runs (120 to 157 atoms): 560 to 1,995 s each on 16 vCPUs (Intel Xeon).", "optB88-vdW single point on a slab in our DFT code, with a search for lower electronic states, 2 runs (120 to 157 atoms): 76 to 231 s each on 16 vCPUs (AMD EPYC, Intel Xeon).", "RPBE single point on a slab in our DFT code, with a search for lower electronic states, 2 runs (120 to 157 atoms): 59 to 81 s each on 16 vCPUs (AMD EPYC, Intel Xeon).", "rev-vdW-DF2 force constants of an adsorbate by finite differences in our DFT code, 7 runs (157 atoms): 1,127 to 3,223 s each on 16 vCPUs (AMD EPYC, Intel Xeon)."]}